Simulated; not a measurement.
{"formula": "Sc2PtGa3", "space_group": "Pmm2", "property": "plasma frequency and Fermi velocity", "method": {"name": "r²SCAN", "program": "The DFT code and BoltzTraP2 26.3.1", "known_error": "In our tests on 28 metals, its plasma frequencies missed the measured ones by 13% in the median and were mostly too high, most of all in the magnets Fe and FeSn, at 1.7 and 2.6 times the measured."}, "notes": ["BoltzTraP2 interpolated the bands from 318 irreducible k-points. The sums over the Fermi surface are at 300 K, without spin–orbit coupling. The plasma frequency is Drude's, unscreened. All electrons are taken to have one mean free path λ, which isn't calculated. Correlations that make electrons heavier are left out."], "values": {"plasma_frequency_eV": 4.45, "rms_fermi_velocity_1e5_m_per_s": 5.3, "resistivity_times_mean_free_path_1e-16_ohm_m2": 14.2, "lowest_plasma_frequency_eV": 2.74, "highest_plasma_frequency_eV": 6.03, "resistivity_times_mean_free_path_along_best_axis_1e-16_ohm_m2": 8.19, "resistivity_times_mean_free_path_along_worst_axis_1e-16_ohm_m2": 34.3}, "structure": {"cell": {"a": 3.286, "b": 4.314, "c": 7.455}, "sites": [["Sc", "1a", 0, 0, 0], ["Sc", "1b", 0, 0.5, 0.4722], ["Pt", "1c", 0.5, 0, 0.3211], ["Ga", "1c", 0.5, 0, 0.6544], ["Ga", "1d", 0.5, 0.5, 0.151], ["Ga", "1d", 0.5, 0.5, 0.8197]], "relaxed_in": "r²SCAN", "starting_structure": "a calculated one from the Alexandria database"}, "ground_state": {"method": "r²SCAN", "program": "dft", "energy_above_hull_meV_per_atom": 81, "magnetic_order": "none"}, "notes_on_the_results": {"notes": ["The plasma frequency is 6.03 eV along a, 3.93 along b and 2.74 along c, with a root mean square of 4.45. On their own k-mesh, these sums have 0.48 states per eV and atom at the Fermi level.", "The resistivity times λ is 8.19 × 10⁻¹⁶ Ω m² along a, 16.6 along b and 34.3 along c, with a harmonic mean of 14.2.", "The remaining notes are on the crystal's structure and ground state.", "Another structure of this formula, one from Alexandria in space group Fmmm, lies 20 meV per atom below the crystal."]}, "run_times": {"this_property": ["r²SCAN single point with band energies (6 atoms, 432 k-points, bands at 135 k-points): 26 s on 4 vCPUs (Intel Xeon).", "r²SCAN single point with band energies, 2 runs (6 atoms, 432 k-points): 14 s (bands at 318 k-points) and 16 s (bands at 320 k-points) on 16 vCPUs (Intel Xeon).", "BoltzTraP2, band interpolation and Boltzmann transport, 2 runs (6 atoms, 5 bands): 8 s (318 irreducible k-points) and 10 s (135 irreducible k-points) on 4 vCPUs (AMD EPYC).", "Together these used 11 vCPU-minutes."]}}